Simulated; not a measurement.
{"formula": "HfGeS3", "space_group": "Pnma", "property": "spin–orbit splittings at the band edges", "method": {"name": "r²SCAN with spin–orbit coupling", "program": "dft", "known_error": "In our tests on 11 semiconductors with no atom heavier than tellurium, r²SCAN's split-off energies were typically 5% under the measured ones (in Carrier and Wei, arXiv:cond-mat/0403409), while its gaps are usually too narrow, and its spin splittings have had only one test against measurement (Sakano et al., arXiv:1205.3005)."}, "notes": ["The bands, and so the gap, were made self-consistent with spin–orbit coupling, with no atom moved.", "The crystal has an inversion, which with time reversal keeps every level twofold, so no band's spins are split.", "Coordinates of k are in the reciprocal axes of the conventional cell.", "The remaining notes are on the crystal's structure and ground state.", "The gap in r²SCAN+rVV10 is typically 20 to 30% too narrow, by our tests."], "structure": {"cell": {"a": 9.286, "b": 3.609, "c": 13.719}, "sites": [["Hf", "4c", 0.1568, 0.25, 0.05], ["Ge", "4c", 0.0659, 0.25, 0.659], ["S", "4c", 0.0151, 0.25, 0.8905], ["S", "4c", 0.171, 0.25, 0.4938], ["S", "4c", 0.2779, 0.25, 0.2139]], "relaxed_in": "r²SCAN+rVV10", "starting_structure": "a calculated one from the Alexandria database"}, "values": {"r²SCAN_gap_without_the_coupling_eV": 1.28, "r²SCAN_gap_with_the_coupling_eV": 1.29, "valence_top_at": "near k = (0.21, 0, 0)", "conduction_bottom_at": "Γ", "valence_spin_splitting_meV": 0, "valence_spin_splitting_coefficient_α_eV_Å": 0, "conduction_spin_splitting_meV": 0, "conduction_spin_splitting_coefficient_α_eV_Å": 0}, "ground_state": {"method": "r²SCAN+rVV10", "program": "dft", "energy_above_hull_meV_per_atom": 5, "magnetic_order": "none"}, "notes_on_the_results": {"notes": ["Without the coupling, neither edge is a threefold level that lies clear of the other bands, so no split-off energy is given."]}, "run_times": {"this_property": ["r²SCAN single point, 2 runs (20 atoms): 15 s (20 k-points) and 33 s (84 k-points) on 4 vCPUs (AMD EPYC).", "r²SCAN single point with band energies, 3 runs (20 atoms, 20 k-points): from 9 s (bands at 21 k-points) to 18 s (bands at 73 k-points) on 16 vCPUs (AMD EPYC), summing to 39 s.", "r²SCAN+SOC single point with band energies (20 atoms, 20 k-points, with a search for the band edges over many further k-points): 25 s on 16 vCPUs (AMD EPYC).", "Together these used 20 vCPU-minutes."]}}